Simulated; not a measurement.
{"formula": "CaAg2F5", "space_group": "Pbcn", "property": "relaxed structure and formation energy", "method": {"name": "r²SCAN", "program": "dft", "known_error": "On oxides and halides in our tests, it missed measured formation enthalpies by 0.07 eV per atom and volumes by 1% on average. Its competing phases and elements may have used any of our builds. Put on one zero, their energies agreed within 0.13 meV per atom in nine of ten, but about one magnetic run in fifty ended in another state."}, "notes": ["The hull is built from a list of measured and predicted phases of these elements, in the same method. Most of those were relaxed by a learned potential and then loosely by DFT, which in a few left the potential's cell as it was.", "In our tests the cohesive energies of 22 transition metals missed by 0.4 eV per atom on average, and a compound carries its elements' errors in proportion.", "A label such as F1 counts that element's sites, in the structure's order.", "The formation energy is relative to fcc Ag, fcc Ca and F₂ molecules.", "Our list of phases has no other structure of this formula, so none was compared.", "Without a U, r²SCAN can turn an insulating oxide or halide with moments into a metal.", "r²SCAN can give a metal moments that are too large, or that the real one lacks, and can choose the wrong order."], "caution": "Some of these results are doubtful; see the notes after them.", "values": {"formation_energy_eV_per_atom": -2.263, "energy_above_hull_meV_per_atom": 125, "cohesive_energy_eV_per_atom": 3.79, "band_gap_eV": 0.0, "states_at_fermi_level_per_eV_per_atom": 0.13, "unenhanced_sommerfeld_coefficient_mJ_per_K2_per_mol_of_atoms": 0.3, "density_g_per_cm3": 4.69, "volume_Å3_per_atom": 15.53, "magnetic_order": "ferromagnetic", "kind_of_order_is_decided_in_this_method": true, "net_moment_μB_per_formula_unit": 1.0, "dimensions_of_bonding": 3, "is_polar": false, "nearest_neighbours_Å": {"Ag–F": 2.2, "Ca–F": 2.23}, "neighbours": {"Ag": "6 F at 2.20 to 2.54 Å", "Ca": "6 F (4 at 2.23 and 2 at 2.25 Å) [CaF₆ octahedron, angles 78 to 108°]", "F1": "4 Ag (2 at 2.21 and 2 at 2.51 Å, the nearest two 93° apart)", "F2": "2 Ca at 2.23 and 2.25 Å and 2 Ag at 2.41 and 2.54 Å", "F3": "2 Ag at 2.20 and 2.31 Å and 1 Ca at 2.23 Å"}, "shortest_distances_of_other_pairs_Å": {"Ag–Ag": 3.21, "Ag–Ca": 3.33, "Ca–Ca": 3.48}, "lowest_mixture_of_other_formulas": [{"formula": "CaAgF4", "space_group": "I4/mcm", "share_of_atoms": 0.75, "formation_energy_eV_per_atom": -2.798, "structure_is_by_analogy": true}, {"formula": "AgF", "space_group": "P6_3/mmc", "share_of_atoms": 0.25, "formation_energy_eV_per_atom": -1.159, "structure_is_from": "our own calculations"}], "energy_above_that_mixture_meV_per_atom": 125}, "structure": {"cell": {"a": 8.19, "b": 11.057, "c": 5.487}, "sites": [["Ag", "8d", 0.1637, 0.1152, 0.0886], ["Ca", "4c", 0, 0.403, 0.25], ["F", "4c", 0, -0.0219, 0.25], ["F", "8d", 0.157, 0.4604, 0.9346], ["F", "8d", 0.1733, 0.263, 0.3848]], "relaxed_in": "r²SCAN", "before_relaxation": {"source": "a calculated one from the Alexandria database", "space_group": "Pbcn", "cell": {"a": 8.67, "b": 11.186, "c": 5.776}, "sites": [["Ag", "8d", 0.1794, 0.1167, 0.0932], ["Ca", "4c", 0, 0.4067, 0.25], ["F", "4c", 0, 0.0088, 0.25], ["F", "8d", 0.1514, 0.464, 0.9473], ["F", "8d", 0.1701, 0.2687, 0.3748]]}}, "notes_on_the_results": {"notes": ["DFT reaches this structure both by itself and after a learned potential has taken the relaxation's first steps. No distortion of lower symmetry was looked for, except any that an order of spins or orbitals brings, so the crystal may be unstable against one.", "The states at the Fermi level are averaged over about 0.1 eV. Its bands overlap so little that this average may be what gives it most of them, so they and the Sommerfeld coefficient are only rough.", "Through its 6 F, Ag shares edges with 3 Ag and 2 Ca, and corners with 4 Ag (Ag–F–Ag 93 to 144°) and 2 Ca. Through its 6 F, Ca shares edges with 4 Ag and 2 Ca, and corners with 4 Ag.", "The AgF in the mixture lies 20 meV per atom below a measured form, which is in space group Fm-3m (COD 9008598).", "It has no gap, as the valence and conduction bands overlap, by at least 0.04 eV."]}, "run_times": {"relaxation_and_ground_state": ["The learned potential PET-MAD, first guess at the structure, which DFT may not use (32 atoms): 12 s on 4 vCPUs (Intel Xeon).", "r²SCAN single point, 3 runs (32 atoms): from 19 s (48 k-points, light settings) to 77 s (16 k-points, spin-polarised) on 4 vCPUs, summing to 2.8 min.", "r²SCAN single point, 15 runs (spin-polarised): from 10 s (32 atoms, 48 k-points, light settings) to 71 s (32 atoms, 200 k-points) on 16 vCPUs, summing to 8.2 min.", "r²SCAN relaxation, 5 runs (32 atoms, spin-polarised): from 13 s (24 k-points, 2 steps) to 70 s (36 k-points, 9 steps) on 16 vCPUs (AMD EPYC), summing to 2.9 min.", "r²SCAN single point (32 atoms, 48 k-points, spin-polarised, light settings): 85 s on 16 vCPUs (AMD EPYC).", "r²SCAN single point with band energies, 4 runs (32 atoms, 200 k-points, spin-polarised): from 37 s (bands at 21 k-points) to 99 s (bands at 114 k-points) on 16 vCPUs (AMD EPYC), summing to 4.1 min.", "Together these used 4.6 vCPU-hours."]}}